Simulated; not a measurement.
{"formula": "TlV5S8", "space_group": "Cm", "property": "magnetic ordering temperature, exchange couplings and magnons", "method": {"name": "r²SCAN fit to collinear orders' energies, with a classical Monte Carlo", "program": "The DFT code and UppASD 6.0.2", "known_error": "On insulators in our tests, it came within a quarter of the measured ordering temperature for 8 of 17, and was mostly too high."}, "notes": ["The couplings are from the energies of collinear orders, with the relaxed crystal held. 23 runs were made, in cells of up to 28 atoms. The k-meshes have 48 to 84 points.", "In a ferrimagnet the Curie–Weiss temperature describes only the susceptibility far above the transition, and says little about the transition itself.", "The Curie–Weiss temperature is much rougher than an ordering temperature, and can have the wrong sign where couplings compete.", "A coupling's neighbours are the number of such pairs that an atom of its first site has, on average.", "The model lacks the coupling between spins two steps apart along a row of neighbours that repeats every 3.50 Å. Where other fits of ours had such a coupling, it made 23 of 149 otherwise stable orders unstable, so a spiral isn't ruled out for the crystal.", "With the same couplings, quantum spins S would have mean-field and Curie–Weiss temperatures (S + 1)/S times as large as these classical ones.", "An element's sites are numbered as they come in the structure.", "The values leave out spin–orbit coupling.", "The remaining notes are on the crystal's structure and ground state.", "r²SCAN can choose the wrong magnetic order, or give one to a crystal that really has none."], "caution": "Some of these results are doubtful; see the notes after them.", "values": {"curie_temperature_K": 248, "mean_field_temperature_K": 534, "curie_weiss_temperature_K": 335, "model_keeps_the_order": true, "magnon_bandwidth_meV": 274, "spin_wave_stiffness_meV_Å2": 724, "exchange_stiffness_pJ_per_m": 2.3, "mean_spins_with_what_they_induce_μB": {"V3": 2.0, "V5": 2.0, "V1": 2.0, "V4": 2.0, "V2": 2.0}, "chief_couplings": [{"pair": "V1–V2", "distance_Å": 3.07, "neighbours": 1, "spins": "parallel", "J_meV": 12.0}, {"pair": "V4–V2", "distance_Å": 3.11, "neighbours": 2, "spins": "parallel", "J_meV": 63.7}, {"pair": "V3–V5", "distance_Å": 3.11, "neighbours": 2, "spins": "parallel", "J_meV": 54.9}, {"pair": "V3–V1", "distance_Å": 3.43, "neighbours": 2, "spins": "opposed", "J_meV": -6.5}, {"pair": "V3–V3", "distance_Å": 3.49, "neighbours": 2, "spins": "parallel", "J_meV": -14.6}, {"pair": "V5–V5", "distance_Å": 3.49, "neighbours": 2, "spins": "parallel", "J_meV": 15.1}, {"pair": "V1–V1", "distance_Å": 3.49, "neighbours": 2, "spins": "parallel", "J_meV": 23.4}, {"pair": "V5–V1", "distance_Å": 3.77, "neighbours": 2, "spins": "opposed", "J_meV": -9.4}, {"pair": "V3–V4", "distance_Å": 4.46, "neighbours": 2, "spins": "opposed", "J_meV": -8.3}, {"pair": "V3–V2", "distance_Å": 4.53, "neighbours": 2, "spins": "opposed", "J_meV": -4.2}]}, "structure": {"cell": {"a": 17.69, "b": 3.495, "c": 8.598, "beta": 105.21}, "sites": [["Tl", "2a", 0, 0, 0], ["V", "2a", 0.1534, 0, 0.4715], ["V", "2a", 0.2067, 0, 0.8414], ["V", "2a", 0.4902, 0, 0.4981], ["V", "2a", 0.7841, 0, 0.1401], ["V", "2a", 0.8462, 0, 0.5097], ["S", "2a", 0.0718, 0, 0.6522], ["S", "2a", 0.2594, 0, 0.3322], ["S", "2a", 0.3327, 0, 0.0032], ["S", "2a", 0.4116, 0, 0.6785], ["S", "2a", 0.5799, 0, 0.3169], ["S", "2a", 0.6586, 0, 0.9797], ["S", "2a", 0.7372, 0, 0.6525], ["S", "2a", 0.9214, 0, 0.3272]], "relaxed_in": "r²SCAN", "starting_structure": "a measured one from the Crystallography Open Database"}, "ground_state": {"method": "r²SCAN", "program": "dft", "energy_above_hull_meV_per_atom": 0, "magnetic_order": "ferrimagnetic"}, "notes_on_the_results": {"notes": ["They are fitted to E = −Σ J e·e over pairs of unit vectors, so a positive J favours parallel spins. There are 17 couplings, out to 4.7 Å, which take in those of longer bonds. Of the couplings, 7 are too small to tell from none, and taken as none. The fit misses the energies by 2.6 meV per spin, where those energies span 110 meV per spin. With only 8 of the couplings it misses by 5.8, so the others may be standing in for something else, and the results are rough.", "All of one atom's couplings add up to: V3 +119, V5 +159, V1 +90.6, V4 +144, V2 +148 meV. In such a sum each counts as positive where it favours this order. In the model, parallel spins lie 23 meV per spin above this order, with the structure held.", "In the model this order is stable against every small turn, so no spiral, canting or other order lies lower.", "The magnons are from linear spin-wave theory without anisotropy. Their stiffness is the geometric mean of three principal values that run from 360 to 1100 meV Å².", "The remaining notes are on the crystal's structure and ground state.", "Its volume ends 8% larger than in the measured structure from which it began, which is beyond the usual error.", "The crystal's relaxation began in space group C2 with 14 atoms in the primitive cell, and didn't keep that symmetry.", "Calculated moments can open a gap as narrow as this crystal's in one that is really a metal, as r²SCAN's do in TaSe₂, though a real gap may also be wider."]}, "run_times": {"this_property": ["r²SCAN single point, 23 runs (spin-polarised): from 16 s (14 atoms, 84 k-points) to 2.9 min (28 atoms, 48 k-points) on 16 vCPUs (AMD EPYC), summing to 19 min.", "UppASD, classical Heisenberg Monte Carlo temperature scan with the model's ground state and spin waves (5 spins and 16 couplings per cell, supercells of some thousands of spins): 20 s on 16 vCPUs (AMD EPYC).", "Together these used 5.2 vCPU-hours."]}}